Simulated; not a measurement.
{"formula": "InSbF6", "space_group": "C2/m", "property": "refractive index and optical absorption", "method": {"name": "r²SCAN by independent particles, moved to HSE06's gap, without excitons, local fields, phonons or spin–orbit coupling", "program": "dft", "known_error": "In our tests on 54 crystals with direct gaps over 1.2 eV, it missed the refractive index measured below the gap by 3% on average, while Abbe numbers were about a quarter too high, and absorption near the edge was often only half the measured."}, "notes": ["The onsets rest on HSE06's gap, which is too narrow in such halides, and leave out excitons, which lower a real edge and so take back part of that error. In our tests on five, that gap lay from 1.5 eV under the measured edge of absorption to 0.3 above it.", "Coordinates of k are in the reciprocal axes of the conventional cell.", "The remaining notes are on the crystal's structure and ground state.", "The gap of a halide in r²SCAN is typically 25 to 35% too narrow, by our tests."], "structure": {"cell": {"a": 10.027, "b": 6.043, "c": 5.787, "beta": 125.07}, "sites": [["In", "2a", 0, 0, 0], ["Sb", "2d", 0, 0.5, 0.5], ["F", "4i", 0.243, 0, 0.1372], ["F", "8j", 0.0526, 0.2437, 0.2955]], "relaxed_in": "r²SCAN", "starting_structure": "a calculated one from the Alexandria database"}, "values": {"refractive_index_at_long_wavelengths": 1.6, "electronic_permittivity": 2.57, "refractive_index_at_589_nm": 1.64, "birefringence_at_long_wavelengths": 0.008, "birefringence_at_589_nm": 0.01, "abbe_number": 23, "onset_of_direct_absorption_at_1_per_μm_eV": 4.86, "onset_above_band_gap_eV": 0.59, "onset_of_direct_absorption_at_10_per_μm_eV": 4.89, "direct_absorption_at_589_nm_per_μm": 0, "efficiency_of_an_ideal_solar_cell_0.5_μm_thick_by_direct_absorption_percent": 0.0}, "ground_state": {"method": "r²SCAN", "program": "dft", "energy_above_hull_meV_per_atom": 97, "magnetic_order": "none"}, "notes_on_the_results": {"notes": ["Every transition is moved up by 0.88 eV, which makes the least direct gap 4.86 eV, as in HSE06. The band gap in HSE06 is 4.28 eV, and without phonons nothing is absorbed between the two.", "The transition across r²SCAN's least direct gap, at the zone-boundary point k = (0.5, 0.5, 0), is allowed: its Kane energy 2|p|²/m is 3.10 eV, as a mean over polarisations.", "The polarisations' onsets lie close together: their spread, from where one reaches 1 per μm to where all do, is 0.01 eV.", "Up to 12 eV, the mean ε₂, smoothed by 0.1 eV, has peaks of 4.4 at 5.2 eV, 2.8 at 6.5 eV, 1.3 at 8.4 eV and 2.7 at 10.0 eV."]}, "run_times": {"this_property": ["HSE06 single point with band energies (8 atoms, 45 k-points, bands at 7 k-points): 15 s on 16 vCPUs (AMD EPYC).", "r²SCAN single point with independent-particle optics, 2 runs (8 atoms, 5×5×5 k-mesh): 10 s (1 k-point for the optics, 17 empty bands) and 3.8 min (30 empty bands, k·p interpolation between the k-points) on 4 vCPUs (AMD EPYC).", "Together these used 20 vCPU-minutes."]}}